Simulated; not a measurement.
{"series": "HfO2 with n Ba on cation sites and 2n Nb on cation sites, in a cell of 32 formula units, stress-free", "what_changes": "the number n", "about": "These values are gathered from the members' own records, and the series may have further members that aren't given here. A pair of members is compared in the methods that have both. The methods disagree on it if two put it in opposite orders, each by more than any stated margin, and it's otherwise too close to tell if one is within that margin. Signs are counted likewise. A percentage is null where the mean size is within the margin. Agreement between methods doesn't show that they're right.", "quantities": [{"quantity": "the monoclinic (P2₁/c) phase's energy over the polar phase's, in meV per formula unit", "methods_and_checks": ["DFT, from structures that the learned potential PET-MAD proposed. Each semilocal functional has its own relaxations, and any other method is a single point on those of r²SCAN+rVV10. The nearest checks against measurements follow, for r²SCAN+rVV10. The tetragonal phase's energy over the monoclinic's at 0 K, against the heats of that change in hot HfO2 and ZrO2: 28% too high on 2 values (mark 30%); the change is 98% off. This missed our marks. Whether the dopants with which one lab found a high remanent polarisation (Y, La, Sr, Ba, Nd, Sm and Er) favour polar over monoclinic HfO2, at 6.25%, more than those with a low one (Al, Ga, In, Mg, Co and Ni): 42 of 42 pairs go the right way. This met our marks. The order within either group wasn't tested. Which way HfO2's phases move with more Y, Sr, Ba, Mg or Ce, against experiment: 5 of 6 go the right way. This met our marks. The wrong one is Mg's."], "members": [{"member": "n = 0 (Hf32O64)", "r²SCAN+rVV10": -44.2, "r²SCAN": -61.7, "PBEsol": -60.8, "LDA": -49.6, "HSE06": -69.3, "RPA@r²SCAN": -45.1}, {"member": "n = 1 (Hf29Nb2BaO64)", "r²SCAN+rVV10": -35.3, "r²SCAN": -50.9, "PBEsol": -50.9, "LDA": -40.5, "HSE06": -58.5}, {"member": "n = 2 (Hf26Nb4Ba2O64)", "r²SCAN+rVV10": -50.7, "r²SCAN": -69.1, "PBEsol": -65.9, "LDA": -52.8, "HSE06": -82.2}], "agreement": {"margin": 2.0, "all methods": {"on_each_member's_sign": {"agree": 3, "disagree": 0}, "on_each_pair's_order": {"agree": 3, "disagree": 0}}, "r²SCAN against r²SCAN+rVV10": {"on_each_member's_sign": {"agree": 3, "disagree": 0}, "on_each_pair's_order": {"agree": 3, "disagree": 0}, "mean_difference": -17.2, "mean_absolute_difference_as_percent_of_the_mean_size": 39.6, "mean_absolute_difference_in_changes_between_members_as_percent_of_their_mean_size": 18.2}, "PBEsol against r²SCAN+rVV10": {"on_each_member's_sign": {"agree": 3, "disagree": 0}, "on_each_pair's_order": {"agree": 3, "disagree": 0}, "mean_difference": -15.8, "mean_absolute_difference_as_percent_of_the_mean_size": 36.4, "mean_absolute_difference_in_changes_between_members_as_percent_of_their_mean_size": 9.1}, "LDA against r²SCAN+rVV10": {"on_each_member's_sign": {"agree": 3, "disagree": 0}, "on_each_pair's_order": {"agree": 3, "disagree": 0}, "mean_difference": -4.23, "mean_absolute_difference_as_percent_of_the_mean_size": 9.8, "mean_absolute_difference_in_changes_between_members_as_percent_of_their_mean_size": 21.4}, "HSE06 against r²SCAN+rVV10": {"on_each_member's_sign": {"agree": 3, "disagree": 0}, "on_each_pair's_order": {"agree": 3, "disagree": 0}, "mean_difference": -26.6, "mean_absolute_difference_as_percent_of_the_mean_size": 61.3, "mean_absolute_difference_in_changes_between_members_as_percent_of_their_mean_size": 53.9}}}, {"quantity": "the tetragonal (P4₂/nmc) phase's energy over the polar phase's, in meV per formula unit", "methods_and_checks": ["DFT, from structures that the learned potential PET-MAD proposed. Each semilocal functional has its own relaxations, and any other method is a single point on those of r²SCAN+rVV10. The nearest checks against measurements follow, for r²SCAN+rVV10. The tetragonal phase's energy over the monoclinic's at 0 K, against the heats of that change in hot HfO2 and ZrO2: 28% too high on 2 values (mark 30%); the change is 98% off. This missed our marks. Whether the dopants with which one lab found a high remanent polarisation (Y, La, Sr, Ba, Nd, Sm and Er) favour polar over monoclinic HfO2, at 6.25%, more than those with a low one (Al, Ga, In, Mg, Co and Ni): 42 of 42 pairs go the right way. This met our marks. The order within either group wasn't tested. Which way HfO2's phases move with more Y, Sr, Ba, Mg or Ce, against experiment: 5 of 6 go the right way. This met our marks. The wrong one is Mg's."], "members": [{"member": "n = 0 (Hf32O64)", "r²SCAN+rVV10": 81.3, "r²SCAN": 82.7, "PBEsol": 75.3, "LDA": 68.3, "HSE06": 77.2, "RPA@r²SCAN": 74.4}, {"member": "n = 1 (Hf29Nb2BaO64)", "note": "Its own record lists a doubt. The cell that is listed as tetragonal is so only on average. It has distorted with the cell's own period, and only 34% of the Hf and Zr that could have eight bonds keep them. An undistorted tetragonal phase would lie higher.", "r²SCAN+rVV10": 43.1, "r²SCAN": 43.0, "PBEsol": 39.3, "LDA": 37.0, "HSE06": 36.2}, {"member": "n = 2 (Hf26Nb4Ba2O64)", "note": "Its own record lists a doubt. The cell that is listed as tetragonal is so only on average. It has distorted with the cell's own period, and only 19% of the Hf and Zr that could have eight bonds keep them. An undistorted tetragonal phase would lie higher.", "r²SCAN+rVV10": 16.0, "r²SCAN": -0.8, "PBEsol": 10.3, "LDA": 22.2, "HSE06": -10.6}], "agreement": {"margin": 2.0, "all methods": {"on_each_member's_sign": {"agree": 2, "disagree": 1}, "on_each_pair's_order": {"agree": 3, "disagree": 0}}, "r²SCAN against r²SCAN+rVV10": {"on_each_member's_sign": {"agree": 2, "disagree": 0, "too_close_to_tell": 1}, "on_each_pair's_order": {"agree": 3, "disagree": 0}, "mean_difference": -5.17, "mean_absolute_difference_as_percent_of_the_mean_size": 13.0, "mean_absolute_difference_in_changes_between_members_as_percent_of_their_mean_size": 27.9}, "PBEsol against r²SCAN+rVV10": {"on_each_member's_sign": {"agree": 3, "disagree": 0}, "on_each_pair's_order": {"agree": 3, "disagree": 0}, "mean_difference": -5.17, "mean_absolute_difference_as_percent_of_the_mean_size": 11.0, "mean_absolute_difference_in_changes_between_members_as_percent_of_their_mean_size": 3.4}, "LDA against r²SCAN+rVV10": {"on_each_member's_sign": {"agree": 3, "disagree": 0}, "on_each_pair's_order": {"agree": 3, "disagree": 0}, "mean_difference": -4.3, "mean_absolute_difference_as_percent_of_the_mean_size": 18.0, "mean_absolute_difference_in_changes_between_members_as_percent_of_their_mean_size": 29.4}, "HSE06 against r²SCAN+rVV10": {"on_each_member's_sign": {"agree": 2, "disagree": 1}, "on_each_pair's_order": {"agree": 3, "disagree": 0}, "mean_difference": -12.5, "mean_absolute_difference_as_percent_of_the_mean_size": 26.8, "mean_absolute_difference_in_changes_between_members_as_percent_of_their_mean_size": 34.5}}}, {"quantity": "the polar phase's gap, in eV", "methods_and_checks": ["DFT, from structures that the learned potential PET-MAD proposed. Each semilocal functional has its own relaxations, and any other method is a single point on those of r²SCAN+rVV10. The gap counts a defect's level. The nearest checks against measurements follow. The HSE06 gap, against a film of Hf0.5Zr0.5O2: 6% too high on 1 value (mark 10%). This met our marks."], "members": [{"member": "n = 0 (Hf32O64)", "r²SCAN+rVV10": 4.98, "r²SCAN": 4.98, "PBEsol": 4.38, "LDA": 4.37, "HSE06": 6.14, "G₀W₀@r²SCAN": 6.47}, {"member": "n = 1 (Hf29Nb2BaO64)", "r²SCAN+rVV10": 3.17, "r²SCAN": 3.22, "PBEsol": 2.81, "LDA": 2.77, "HSE06": 4.26}, {"member": "n = 2 (Hf26Nb4Ba2O64)", "r²SCAN+rVV10": 2.76, "r²SCAN": 2.82, "PBEsol": 2.42, "LDA": 2.34, "HSE06": 3.8}], "agreement": {"margin": 0.03, "all methods": {"on_each_member's_sign": {"agree": 3, "disagree": 0}, "on_each_pair's_order": {"agree": 3, "disagree": 0}}, "r²SCAN against r²SCAN+rVV10": {"on_each_member's_sign": {"agree": 3, "disagree": 0}, "on_each_pair's_order": {"agree": 3, "disagree": 0}, "mean_difference": 0.0367, "mean_absolute_difference_as_percent_of_the_mean_size": 1.0, "mean_absolute_difference_in_changes_between_members_as_percent_of_their_mean_size": 2.7}, "PBEsol against r²SCAN+rVV10": {"on_each_member's_sign": {"agree": 3, "disagree": 0}, "on_each_pair's_order": {"agree": 3, "disagree": 0}, "mean_difference": -0.433, "mean_absolute_difference_as_percent_of_the_mean_size": 11.9, "mean_absolute_difference_in_changes_between_members_as_percent_of_their_mean_size": 11.7}, "LDA against r²SCAN+rVV10": {"on_each_member's_sign": {"agree": 3, "disagree": 0}, "on_each_pair's_order": {"agree": 3, "disagree": 0}, "mean_difference": -0.477, "mean_absolute_difference_as_percent_of_the_mean_size": 13.1, "mean_absolute_difference_in_changes_between_members_as_percent_of_their_mean_size": 9.5}, "HSE06 against r²SCAN+rVV10": {"on_each_member's_sign": {"agree": 3, "disagree": 0}, "on_each_pair's_order": {"agree": 3, "disagree": 0}, "mean_difference": 1.1, "mean_absolute_difference_as_percent_of_the_mean_size": 30.2, "mean_absolute_difference_in_changes_between_members_as_percent_of_their_mean_size": 5.4}}}, {"quantity": "the barrier to uniform reversal by the tetragonal structure, in meV per formula unit", "methods_and_checks": ["DFT, from structures that the learned potential PET-MAD proposed. Each semilocal functional has its own relaxations, and any other method is a single point on those of r²SCAN+rVV10. A barrier is its top over the starting state, so it leaves out the larger climb from any lower structure on the way. Barriers have no measured values. The nearest checks against measurements follow, for r²SCAN+rVV10. The steepest slope of a uniform reversal's energy against its polarisation, on the route where it's least, against the coercive fields along c of (111) HfO2 films with Ce, Y or Zr: 7.7 times as large on 5 values (mark 50%). This missed our marks. Films switch by nuclei and moving walls."], "members": [{"member": "n = 0 (Hf32O64)", "r²SCAN+rVV10": 85.6, "r²SCAN": 84.6, "PBEsol": 79.8, "LDA": 78.9, "HSE06": 80.2, "RPA@r²SCAN": 83.9}, {"member": "n = 1 (Hf29Nb2BaO64)", "note": "Its own record lists a doubt. In r²SCAN the band by the tetragonal structure settled on another way than in r²SCAN+rVV10, so its top (59.4 meV per formula unit) isn't counted as this route's barrier.", "r²SCAN+rVV10": 65.6, "PBEsol": 61.2, "LDA": 62.8, "HSE06": 56.8}, {"member": "n = 2 (Hf26Nb4Ba2O64)", "r²SCAN+rVV10": 51.9, "r²SCAN": 43.7, "PBEsol": 45.9, "LDA": 49.7, "HSE06": 39.7}], "agreement": {"margin": 2.0, "all methods": {"on_each_member's_sign": {"agree": 3, "disagree": 0}, "on_each_pair's_order": {"agree": 3, "disagree": 0}}, "PBEsol against r²SCAN+rVV10": {"on_each_member's_sign": {"agree": 3, "disagree": 0}, "on_each_pair's_order": {"agree": 3, "disagree": 0}, "mean_difference": -5.4, "mean_absolute_difference_as_percent_of_the_mean_size": 8.0, "mean_absolute_difference_in_changes_between_members_as_percent_of_their_mean_size": 4.7}, "LDA against r²SCAN+rVV10": {"on_each_member's_sign": {"agree": 3, "disagree": 0}, "on_each_pair's_order": {"agree": 3, "disagree": 0}, "mean_difference": -3.9, "mean_absolute_difference_as_percent_of_the_mean_size": 5.8, "mean_absolute_difference_in_changes_between_members_as_percent_of_their_mean_size": 13.4}, "HSE06 against r²SCAN+rVV10": {"on_each_member's_sign": {"agree": 3, "disagree": 0}, "on_each_pair's_order": {"agree": 3, "disagree": 0}, "mean_difference": -8.8, "mean_absolute_difference_as_percent_of_the_mean_size": 13.0, "mean_absolute_difference_in_changes_between_members_as_percent_of_their_mean_size": 20.2}, "r²SCAN against r²SCAN+rVV10": {"on_each_member's_sign": {"agree": 2, "disagree": 0}, "on_each_pair's_order": {"agree": 1, "disagree": 0}, "mean_difference": -4.6, "mean_absolute_difference_as_percent_of_the_mean_size": 6.7, "mean_absolute_difference_in_changes_between_members_as_percent_of_their_mean_size": 21.4}}}, {"quantity": "the barrier to uniform reversal across the cation planes, in meV per formula unit", "methods_and_checks": ["DFT, from structures that the learned potential PET-MAD proposed. Each semilocal functional has its own relaxations, and any other method is a single point on those of r²SCAN+rVV10. A barrier is its top over the starting state, so it leaves out the larger climb from any lower structure on the way. Barriers have no measured values. The nearest checks against measurements follow, for r²SCAN+rVV10. The steepest slope of a uniform reversal's energy against its polarisation, on the route where it's least, against the coercive fields along c of (111) HfO2 films with Ce, Y or Zr: 7.7 times as large on 5 values (mark 50%). This missed our marks. Films switch by nuclei and moving walls."], "members": [{"member": "n = 0 (Hf32O64)", "r²SCAN+rVV10": 167.7, "r²SCAN": 182.0, "PBEsol": 170.5, "LDA": 166.2, "HSE06": 200.1, "RPA@r²SCAN": 180.2}, {"member": "n = 1 (Hf29Nb2BaO64)", "r²SCAN+rVV10": 143.4, "r²SCAN": 154.3, "PBEsol": 142.0, "LDA": 139.8, "HSE06": 168.6}, {"member": "n = 2 (Hf26Nb4Ba2O64)", "r²SCAN+rVV10": 94.7, "r²SCAN": 102.2, "PBEsol": 93.8, "LDA": 92.8, "HSE06": 110.3}], "agreement": {"margin": 2.0, "all methods": {"on_each_member's_sign": {"agree": 3, "disagree": 0}, "on_each_pair's_order": {"agree": 3, "disagree": 0}}, "r²SCAN against r²SCAN+rVV10": {"on_each_member's_sign": {"agree": 3, "disagree": 0}, "on_each_pair's_order": {"agree": 3, "disagree": 0}, "mean_difference": 10.9, "mean_absolute_difference_as_percent_of_the_mean_size": 8.1, "mean_absolute_difference_in_changes_between_members_as_percent_of_their_mean_size": 9.3}, "PBEsol against r²SCAN+rVV10": {"on_each_member's_sign": {"agree": 3, "disagree": 0}, "on_each_pair's_order": {"agree": 3, "disagree": 0}, "mean_difference": 0.167, "mean_absolute_difference_as_percent_of_the_mean_size": 1.3, "mean_absolute_difference_in_changes_between_members_as_percent_of_their_mean_size": 5.8}, "LDA against r²SCAN+rVV10": {"on_each_member's_sign": {"agree": 3, "disagree": 0}, "on_each_pair's_order": {"agree": 3, "disagree": 0}, "mean_difference": -2.33, "mean_absolute_difference_as_percent_of_the_mean_size": 1.7, "mean_absolute_difference_in_changes_between_members_as_percent_of_their_mean_size": 2.9}, "HSE06 against r²SCAN+rVV10": {"on_each_member's_sign": {"agree": 3, "disagree": 0}, "on_each_pair's_order": {"agree": 3, "disagree": 0}, "mean_difference": 24.4, "mean_absolute_difference_as_percent_of_the_mean_size": 18.0, "mean_absolute_difference_in_changes_between_members_as_percent_of_their_mean_size": 23.0}}}, {"quantity": "the barrier on the lowest free path found, in meV per formula unit", "methods_and_checks": ["DFT, from structures that the learned potential PET-MAD proposed. Each semilocal functional has its own relaxations, and any other method is a single point on those of r²SCAN+rVV10. A barrier is its top over the starting state, so it leaves out the larger climb from any lower structure on the way. On a free path the rows of atoms needn't reverse in step, so its barrier depends on the cell's size. The main method is r²SCAN+rVV10. The other methods have only the saddle that is highest in the main one. Barriers have no measured values. The nearest checks against measurements follow, for r²SCAN+rVV10. The steepest slope of a uniform reversal's energy against its polarisation, on the route where it's least, against the coercive fields along c of (111) HfO2 films with Ce, Y or Zr: 7.7 times as large on 5 values (mark 50%). This missed our marks. Films switch by nuclei and moving walls."], "members": [{"member": "n = 0 (Hf32O64)", "r²SCAN+rVV10": 60.9, "r²SCAN": 65.4, "PBEsol": 60.0, "LDA": 59.7}, {"member": "n = 1 (Hf29Nb2BaO64)", "r²SCAN+rVV10": 49.0, "r²SCAN": 49.3, "PBEsol": 46.2, "LDA": 49.6}, {"member": "n = 2 (Hf26Nb4Ba2O64)", "note": "Its own record lists a doubt. On the free path HSE06 has only a point at the r²SCAN+rVV10 top, and is much lower there. Its own top may lie elsewhere on that path and be higher. The free path's top lies at 0.13 eV a cell in PET-MAD and 0.72 in r²SCAN+rVV10, where an atom has moved 0.23 Å from the path. So the search is a poor guide here, and it wasn't tested that this saddle still joins the two states.", "r²SCAN+rVV10": 22.7, "r²SCAN": 12.3, "PBEsol": 17.0, "LDA": 23.6, "HSE06": 4.0}]}, {"quantity": "the polarisation that reverses by the tetragonal structure, in μC/cm²", "methods_and_checks": ["DFT, from structures that the learned potential PET-MAD proposed. Each semilocal functional has its own relaxations, and any other method is a single point on those of r²SCAN+rVV10. The nearest checks against measurements follow, for r²SCAN+rVV10. The polarisation by the tetragonal route, against spontaneous ones inferred from Y-doped HfO2 films: 12% off on 3 values (mark 20%). This met our marks. That polarisation, against √3 times the remanent one of (111) HfO2 films with Ce, Y or Zr: 2.1 times as large on 5 values (mark 20%); the changes are 46% off; 2 of 2 go the right way. This missed our marks. A remanent value counts only the part of a film that is polar and switches."], "members": [{"member": "n = 0 (Hf32O64)", "r²SCAN+rVV10": 53.9, "r²SCAN": 52.2, "PBEsol": 54.4, "LDA": 56.9}, {"member": "n = 1 (Hf29Nb2BaO64)", "r²SCAN+rVV10": 54.1, "r²SCAN": 51.5, "PBEsol": 54.2, "LDA": 57.0}, {"member": "n = 2 (Hf26Nb4Ba2O64)", "r²SCAN+rVV10": 53.8, "r²SCAN": 50.1, "PBEsol": 53.7, "LDA": 57.1}], "agreement": {"margin": 0.3, "all methods": {"on_each_member's_sign": {"agree": 3, "disagree": 0}, "on_each_pair's_order": {"agree": 0, "disagree": 0, "too_close_to_tell": 3}}, "r²SCAN against r²SCAN+rVV10": {"on_each_member's_sign": {"agree": 3, "disagree": 0}, "on_each_pair's_order": {"agree": 0, "disagree": 0, "too_close_to_tell": 3}, "mean_difference": -2.67, "mean_absolute_difference_as_percent_of_the_mean_size": 4.9, "mean_absolute_difference_in_changes_between_members_as_percent_of_their_mean_size": null}, "PBEsol against r²SCAN+rVV10": {"on_each_member's_sign": {"agree": 3, "disagree": 0}, "on_each_pair's_order": {"agree": 0, "disagree": 0, "too_close_to_tell": 3}, "mean_difference": 0.167, "mean_absolute_difference_as_percent_of_the_mean_size": 0.4, "mean_absolute_difference_in_changes_between_members_as_percent_of_their_mean_size": null}, "LDA against r²SCAN+rVV10": {"on_each_member's_sign": {"agree": 3, "disagree": 0}, "on_each_pair's_order": {"agree": 0, "disagree": 0, "too_close_to_tell": 3}, "mean_difference": 3.07, "mean_absolute_difference_as_percent_of_the_mean_size": 5.7, "mean_absolute_difference_in_changes_between_members_as_percent_of_their_mean_size": null}}}, {"quantity": "the polarisation that reverses across the cation planes, in μC/cm²", "methods_and_checks": ["DFT, from structures that the learned potential PET-MAD proposed. Each semilocal functional has its own relaxations, and any other method is a single point on those of r²SCAN+rVV10. The nearest checks against measurements follow, for r²SCAN+rVV10. The polarisation by the tetragonal route, against spontaneous ones inferred from Y-doped HfO2 films: 12% off on 3 values (mark 20%). This met our marks. That polarisation, against √3 times the remanent one of (111) HfO2 films with Ce, Y or Zr: 2.1 times as large on 5 values (mark 20%); the changes are 46% off; 2 of 2 go the right way. This missed our marks. A remanent value counts only the part of a film that is polar and switches."], "members": [{"member": "n = 0 (Hf32O64)", "r²SCAN+rVV10": 68.2, "r²SCAN": 69.3, "PBEsol": 67.7, "LDA": 67.4}, {"member": "n = 1 (Hf29Nb2BaO64)", "r²SCAN+rVV10": 67.1, "r²SCAN": 69.0, "PBEsol": 67.1, "LDA": 66.5}, {"member": "n = 2 (Hf26Nb4Ba2O64)", "r²SCAN+rVV10": 64.1, "r²SCAN": 66.9, "PBEsol": 64.6, "LDA": 62.9}], "agreement": {"margin": 0.3, "all methods": {"on_each_member's_sign": {"agree": 3, "disagree": 0}, "on_each_pair's_order": {"agree": 2, "disagree": 0, "too_close_to_tell": 1}}, "r²SCAN against r²SCAN+rVV10": {"on_each_member's_sign": {"agree": 3, "disagree": 0}, "on_each_pair's_order": {"agree": 2, "disagree": 0, "too_close_to_tell": 1}, "mean_difference": 1.93, "mean_absolute_difference_as_percent_of_the_mean_size": 2.9, "mean_absolute_difference_in_changes_between_members_as_percent_of_their_mean_size": 41.5}, "PBEsol against r²SCAN+rVV10": {"on_each_member's_sign": {"agree": 3, "disagree": 0}, "on_each_pair's_order": {"agree": 3, "disagree": 0}, "mean_difference": 0.0, "mean_absolute_difference_as_percent_of_the_mean_size": 0.5, "mean_absolute_difference_in_changes_between_members_as_percent_of_their_mean_size": 24.4}, "LDA against r²SCAN+rVV10": {"on_each_member's_sign": {"agree": 3, "disagree": 0}, "on_each_pair's_order": {"agree": 3, "disagree": 0}, "mean_difference": -0.867, "mean_absolute_difference_as_percent_of_the_mean_size": 1.3, "mean_absolute_difference_in_changes_between_members_as_percent_of_their_mean_size": 14.6}}}]}